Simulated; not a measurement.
{"formula": "Hf2Co2Ag", "space_group": "P4/mbm", "property": "orbital make-up of the electronic states", "method": {"name": "r²SCAN, with Löwdin's projections of the states", "program": "our DFT code", "known_error": "In our tests on 61 crystals, our DFT code and VASP agreed within 0.05 eV on a centre and 1 point on a share nine times in ten, but another choice of orbitals often changes a share by 10 to 60% of itself, and typically moves a centre by 0.1 eV, or by 0.3 for an early metal's d and 0.7 for a metal's p."}, "notes": ["Our DFT code projects the states on free atoms' orbitals, made orthogonal by Löwdin's method, and our own script averages over energy, so counts and shares are approximate.", "A shell's centre is the mean energy of the middle 80% of its filled states, over all its element's atoms, and its marks are the means around their 10% and 90% points. Its count includes its share of the bonds, so a formally empty shell has one too.", "Energies are from the Fermi level, and states are counted down to −12 eV, or −17 for Hf 5d. A shell may have gaps between its marks, so its centre is a mean and needn't be a level. Weight in a distant band can pull a mark far out, and the centre too.", "Densities of states are of both spins, and are converged to about 5%, except beside narrow peaks and in dips. Those at the Fermi level are averaged over about 0.1 eV, so beside a steep edge they take in its tail.", "The rest of the states lies in shells that aren't named, such as most elements' outer s, or in no orbital, as between the atoms. Most metals' empty p shells aren't projected on, so their neighbours' counts and shares take in part of that weight.", "These states are calculated without spin–orbit coupling, which would split Hf 5d.", "The remaining notes are on the crystal's structure and ground state.", "r²SCAN puts the magnetic metals Cr, Fe and Co too low in energy beside many of their compounds, so one that has been made can seem unstable, most of all where that element is among its competing phases.", "r²SCAN can give a metal moments that are too large, or that the real one lacks, and can choose the wrong order."], "values": {"filled_shells": {"Hf 5d": {"electrons_per_atom": 3.2, "centre_eV": -2.41, "lower_mark_eV": -5.1, "upper_mark_eV": -0.5}, "Co 3d": {"electrons_per_atom": 7.8, "centre_eV": -2.23, "lower_mark_eV": -3.7, "upper_mark_eV": -1.0}, "Ag 4d": {"electrons_per_atom": 9.7, "centre_eV": -5.37, "lower_mark_eV": -5.8, "upper_mark_eV": -4.0}}, "states_at_the_fermi_level_per_eV_per_atom": 0.67, "mean_states_per_eV_per_atom_in_ranges_from_the_fermi_level": {"−1.5 to 0 eV": 0.88, "−0.3 to 0 eV": 0.57, "0 to 0.3 eV": 0.66, "0 to 1.5 eV": 0.7}, "shares_at_the_fermi_level_percent": {"Hf 5d": 51, "Co 3d": 26, "Ag 4d": 2, "the rest": 21}, "states_at_the_fermi_level_per_eV_per_atom_of_its_element": {"Hf 5d": 0.86, "Co 3d": 0.44, "Ag 4d": 0.056}}, "structure": {"cell": {"a": 7.088, "c": 3.228}, "sites": [["Hf", "4g", 0.1733, 0.6733, 0], ["Co", "4h", 0.3797, 0.8797, 0.5], ["Ag", "2b", 0, 0, 0.5]], "relaxed_in": "r²SCAN", "starting_structure": "a calculated one from the Alexandria database"}, "ground_state": {"method": "r²SCAN", "program": "our DFT code", "energy_above_hull_meV_per_atom": 159, "magnetic_order": "antiferromagnetic"}, "notes_on_the_results": {"notes": ["Within 1.5 eV of the Fermi level the density of states, per eV and atom and averaged over about 0.1 eV, is highest (1.51) at −1.35 eV. Within 1.5 eV of the Fermi level it is lowest (0.52) at −0.30 eV."]}, "run_times": {"this_property": ["Our DFT code, r²SCAN single point with density of states (10 atoms, 275 k-points, 2,000-point k-mesh for the density of states, spin-polarised): 92 s on 16 vCPUs (AMD EPYC)."]}}